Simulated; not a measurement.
{"formula": "Tl3AsSe3", "space_group": "R3m", "property": "infrared spectrum", "method": {"name": "r²SCAN+rVV10, from the harmonic vibrations at Γ and the Born charges, with the response to a field in r²SCAN", "program": "dft", "known_error": "In our tests of r²SCAN on 200 measured infrared and Raman lines of 41 crystals, half of the frequencies were within 1.6% and nine in ten within 7%, soft ones worst, but no intensity was compared with a measurement."}, "notes": ["By symmetry, the optical modes are 4A1 + 6E, seen in both Raman and infrared spectra; and 2A2, seen in neither.", "Only a few kinds of bond are examined in naming a mode's motion, so it may also stretch others.", "The lines are at their harmonic, transverse frequencies. Stability away from Γ wasn't calculated. Intensities are areas, averaged over directions and for a mole of the formula as it's written. A relative one has the largest as 100, and is null where symmetry forbids the line. Brackets give the direction of the field that is absorbed. Only the main shares of the kinetic energy are given.", "The values leave out spin–orbit coupling.", "The remaining notes are on the crystal's structure and ground state.", "Without spin–orbit coupling, a narrow gap in r²SCAN+rVV10 of a compound of Sb, Te, Hg or Tl can be too wide as well as too narrow."], "caution": "Some of these results are doubtful; see the notes after them.", "values": {"infrared_active_lines": 10, "strongest_line_cm-1": 235, "its_intensity_km_per_mol": 418, "total_intensity_km_per_mol": 1158, "highest_polar_longitudinal_frequency_cm-1": 246, "lines": [{"frequency_cm-1": 17, "symmetry": "E (⊥ c)", "relative_intensity": 0, "raman_active": true, "kinetic_energy": "Tl 59%, Se 41%"}, {"frequency_cm-1": 36, "symmetry": "A2", "relative_intensity": null, "raman_active": false, "kinetic_energy": "Tl 85%, Se 15%"}, {"frequency_cm-1": 41, "symmetry": "E (⊥ c)", "relative_intensity": 10, "raman_active": true, "kinetic_energy": "Tl 87%"}, {"frequency_cm-1": 45, "symmetry": "A1 (∥ c)", "relative_intensity": 6, "raman_active": true, "kinetic_energy": "Tl 85%"}, {"frequency_cm-1": 57, "symmetry": "E (⊥ c)", "relative_intensity": 49, "raman_active": true, "kinetic_energy": "Tl 42%, Se 37%, As 21%"}, {"frequency_cm-1": 74, "symmetry": "A1 (∥ c)", "relative_intensity": 41, "raman_active": true, "kinetic_energy": "Tl 48%, Se 35%, As 17%"}, {"frequency_cm-1": 75, "symmetry": "E (⊥ c)", "relative_intensity": 3, "raman_active": true, "kinetic_energy": "Se 55%, Tl 44%"}, {"frequency_cm-1": 78, "symmetry": "A2", "relative_intensity": null, "raman_active": false, "kinetic_energy": "Se 85%, Tl 15%", "motion": "turns AsSe₃ groups"}, {"frequency_cm-1": 123, "symmetry": "E (⊥ c)", "relative_intensity": 57, "raman_active": true, "kinetic_energy": "Se 89%", "motion": "bends AsSe₃ groups"}, {"frequency_cm-1": 140, "symmetry": "A1 (∥ c)", "relative_intensity": 7, "raman_active": true, "kinetic_energy": "Se 78%, As 22%", "motion": "bends AsSe₃ groups"}, {"frequency_cm-1": 235, "symmetry": "E (⊥ c)", "relative_intensity": 100, "raman_active": true, "kinetic_energy": "As 56%, Se 44%", "motion": "stretches As–Se antisymmetrically"}, {"frequency_cm-1": 244, "symmetry": "A1 (∥ c)", "relative_intensity": 4, "raman_active": true, "kinetic_energy": "Se 52%, As 48%", "motion": "stretches As–Se symmetrically"}]}, "structure": {"cell": {"a": 9.901, "c": 7.114}, "sites": [["Tl", "9b", 0.1287, 0.8713, 0], ["As", "3a", 0, 0, 0.5905], ["Se", "9b", 0.1257, 0.8743, 0.4427]], "relaxed_in": "r²SCAN+rVV10", "starting_structure": "a calculated one from the Materials Project"}, "ground_state": {"method": "r²SCAN+rVV10", "program": "dft", "energy_above_hull_meV_per_atom": 0, "magnetic_order": "none"}, "notes_on_the_results": {"notes": ["The Born charges, as means over directions and each element's atoms, are 2.10 for Tl, 1.50 for As and −2.60 for Se. A line's dipole needn't follow from the mean Born charges, since their principal values run from 1.43 to 2.69 for Tl, from −0.36 to 2.44 for As and from −3.05 to −1.85 for Se.", "The lowest vibration at Γ, at 17 cm⁻¹, is too near zero to tell whether the crystal would distort."]}, "run_times": {"this_property": ["r²SCAN+rVV10 finite-difference Γ-point phonons with their ground state (7 atoms, 6×6×6 k-mesh): 55 s on 16 vCPUs (AMD EPYC).", "r²SCAN DFPT permittivity and Born charges with their ground state (7 atoms, 6×6×6 k-mesh, further k-points of its own for the field's response): 30 s on 16 vCPUs (AMD EPYC).", "Together these used 23 vCPU-minutes."]}}